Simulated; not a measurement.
{"formula": "Ag4Ru6O19", "space_group": "I23", "property": "electric field gradients and quadrupole couplings", "method": {"name": "r²SCAN", "program": "dft", "known_error": "In our tests on 74 crystals, none a known magnet or with a U, 83 quadrupole couplings lay typically 10% from the measured ones, but small ones can be far off, and in four salts with nearly degenerate d orbitals Fe's Mössbauer splittings were mostly 1.6 to 3 times too large."}, "notes": ["The gradients are for atoms at rest. Vzz is the tensor's principal value of largest size. A coupling is the size of eQVzz/h, for the isotope's tabulated quadrupole moment Q (Stone, IAEA, INDC(NDS)-0833, 2021). A site's number counts its element's sites in the structure's order.", "The remaining notes are on the crystal's structure and ground state.", "Without a U, r²SCAN can turn an insulating oxide or halide with moments into a metal.", "r²SCAN can give a metal moments that are too large, or that the real one lacks, and can choose the wrong order."], "caution": "Some of these results are doubtful; see the notes after them.", "structure": {"cell": {"a": 9.049}, "sites": [["Ag", "8c", 0.1389, 0.1389, 0.1389], ["Ru", "12e", 0.1657, 0.5, 0], ["O", "2a", 0, 0, 0], ["O", "12d", 0.3666, 0, 0], ["O", "24f", 0.0124, 0.2866, 0.3307]], "relaxed_in": "r²SCAN", "starting_structure": "a calculated one from the Alexandria database"}, "values": {"sites": {"Ag": {"Vzz_1e21_V_per_m2": 5.65, "asymmetry": 0.0}, "Ru": {"Vzz_1e21_V_per_m2": 6.16, "asymmetry": 0.41, "isotope": "101Ru", "quadrupole_coupling_size_MHz": 68.6, "highest_NQR_line_MHz": 20.0}, "O1": {"Vzz_1e21_V_per_m2": 8.36, "asymmetry": 0.0, "Vzz_axis": "along ⟨111⟩ (towards a neighbouring Ag)", "isotope": "17O", "quadrupole_coupling_size_MHz": 5.17, "highest_NQR_line_MHz": 1.55}, "O2": {"Vzz_1e21_V_per_m2": -2.5, "asymmetry": 0.38, "Vzz_axis": "along ⟨100⟩", "isotope": "17O", "quadrupole_coupling_size_MHz": 1.55, "highest_NQR_line_MHz": 0.452}, "O3": {"Vzz_1e21_V_per_m2": 6.26, "asymmetry": 0.52, "isotope": "17O", "quadrupole_coupling_size_MHz": 3.88, "highest_NQR_line_MHz": 1.11}}}, "ground_state": {"method": "r²SCAN", "program": "dft", "energy_above_hull_meV_per_atom": 93, "magnetic_order": "ferrimagnetic"}, "notes_on_the_results": {"notes": ["By Löwdin's projections, O1's p orbital along the axis of Vzz holds 1.47 electrons, and the two across it 1.72 each on average; O2's p orbital along the axis of Vzz holds 1.63 electrons, and the two across it 1.58 each on average; O3's p orbital along the axis of Vzz holds 1.50 electrons, and the two across it 1.65 each on average. These counts move charge from anions to cations, so they compare only between sites with like neighbours, and to about 0.03 electron. In our tests such counts followed large changes of a gradient, but not always those of about 10%.", "The structure's symmetry would allow no gradient at O1, but the magnetic order, or a distortion too slight to be shown, breaks that symmetry.", "At Ag and Ru, a coarser mesh of k-points may change the gradient by up to a quarter, or by 0.04 × 10²¹ V/m² where it is small.", "The gradients are those of the magnetic state, whose order, uneven filling of the orbitals or slight distortion can give a site a gradient or an asymmetry that the structure's symmetry forbids. Where it makes a site's atoms differ, the largest is given. Vzz runs from +5.91 to +6.26 at O3 and from +2.09 to +5.65 at Ag. An NQR line leaves out the hyperfine field of that order, which would split it.", "The remaining notes are on the crystal's structure and ground state.", "In its magnetic order, a distortion shifts atoms by up to 0.07 Å, which is averaged out in the structure that is given.", "The ground state leaves out spin–orbit coupling, which is strong on Ru, and can change or remove the moments, and with them the order and any gap."]}, "run_times": {"this_property": ["r²SCAN single point with electric field gradients, 2 runs (29 atoms, spin-polarised): 1.8 min (175 k-points) and 2.5 min (256 k-points) on 16 vCPUs (AMD EPYC).", "r²SCAN single point (29 atoms, 256 k-points, spin-polarised): 3.6 min on 16 vCPUs (AMD EPYC).", "Together these used 2.1 vCPU-hours."]}}